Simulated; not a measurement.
{"material": "amorphous La₂O₃", "defect": "Sb in place of La", "method": "These results are calculated by density functional theory, in the hybrid HSE06 unless a key names another functional. The film is modelled by 6 periodic cells, with no surface, which were chosen from 9 for a low energy and a wide gap. First the learned potential PET-MAD-S 1.6 quenched them from the melt at about 400 K/ps, with springs to keep hot anions from pairing. r²SCAN then aged each by keeping whichever of over 100 local disturbances lowered it, and r²SCAN+rVV10 relaxed it to zero stress. Plain r²SCAN then relaxed its atoms once more. Each site is a random La atom of a cell. The film only relaxes about the defect, and isn't melted or annealed with it, so an impurity that was there during growth may be bonded otherwise. Our plane-wave PAW DFT code relaxed each charge at fixed volume and spin, first in r²SCAN (500 eV) from distorted starts and from the neighbouring charges' structures, and then in HSE06 (450 eV) from the best of those, at Γ. Spin–orbit coupling and zero-point motion are left out. Charged cells have Kumagai and Oba's correction, and vertical levels that of Gake et al., both in our own code, with the film's dielectric constants from perturbation theory in r²SCAN, at Γ in one to three of its cells.", "known_error": "In our tests, mostly on vacancies, H and main-group guests in oxides and nitrides, a site's thermodynamic level in HSE06 moved by 0.05 eV in VASP at the same structures (root mean square), by 0.2 in a cell four times as large, and by 0.2 with 60% more starts, which moved a mean of six sites by 0.1. Most hardly moved, and a few by 1 eV or more. Those starts moved HSE06's vertical levels by 0.4 eV, and formation energies in both HSE06 and r²SCAN by 0.2, apart from two sites in Si₃N₄. Where we compared them, HSE06's gaps of such cells lay from about 1.5 eV under measured ones (SiO₂ and AlN) to about 1 over (Nb₂O₅), so whether a level near an edge is in a real film's gap isn't settled.", "check_against_measurements": "In HSE06, eleven vertical levels in amorphous oxides were 0.9 eV from measured absorption, photoemission and detrapping energies (root mean square), which misses our bar of 0.6, though an absorption also has the attraction that these leave out. The error in a change was 1.2 eV, against 2.1 for predicting none. HSE06's thermodynamic levels in two silicate glasses failed against redox potentials in melts: under 80% of pairs were in order, and changes were worse than predicting none. A melt compensates each charge and these cells don't, and the errors follow the defect's charge, by about 1 eV for each unit.", "definitions": "A level is the Fermi level at which two relaxed charges are equal in energy, whatever barrier lies between them. A vertical level keeps the atoms of its first charge, and has no attraction between electron and hole. Each method's edges are its own highest filled and lowest empty levels of the same cell with nothing added. They can be tail states, and they and the film's own traps can lie on the miscoordinated atoms that a fast quench leaves. U is the level at which a charge gains an electron less that at which it loses one. It is given only at sites where every carrier is on or beside the defect, and the spin on the Sb changes in both steps with no bond between anions made or broken, so its mean needn't be the difference of the mean levels. A carrier counts as spread if under about half of it lies in a sphere of 15 atoms' volume. So small a cell can't hold a shallow, hydrogen-like state. A state with no unpaired electron is spin-restricted. Each method has its own state of each charge, which is the lowest that it found, except that one with a spread carrier has to be 0.7 eV lower to count, and one with a carrier trapped elsewhere 0.5 eV. Charges that weren't tried can be lower, as the film itself can trap further carriers. A bond is any contact within 0.45 Å of the covalent radii's sum that no third atom bridges at over 80°. Formation energies have the Fermi level at the method's own valence edge, and exchange atoms with rhombohedral Sb and double hcp La. They leave out what the glass itself gained, where undoing the defect shows a gain. If the Sb held all the change, its formal valence would be the charge plus 3. An atom's spin or share is that in its Voronoi cell.", "charges_tried": ["+2", "+1", "0", "−1"], "site": "1 of 6", "place_angstrom": [4.68, 4.27, 4.52], "bonds_of_the_La_that_was_there_in_r2scan": "O at 2.34, O at 2.35, O at 2.37, O at 2.39, O at 2.61, O at 2.69, O at 3.01 Å", "the_host_cells_atoms_by_number_of_bonds_in_r2scan": {"La": {"5": 2, "6": 22, "7": 17, "8": 1}, "O": {"3": 2, "4": 44, "5": 15, "6": 2}}, "structure_before_relaxing_made_from_the_r2scan_host": {"lattice_angstrom": [[12.027, 0.23, 0.23], [0.225, 12.414, -0.317], [0.245, -0.328, 12.133]], "positions_angstrom": {"La1": [8.21, 11.82, 6.51], "La2": [6.06, 0.1, 10.28], "La3": [2.31, 11.12, 9.7], "La4": [4.23, 10.18, 3.52], "La5": [5.82, 3.58, 11.82], "La6": [10.24, 11.91, 10.28], "La7": [8.06, 4.83, 2.61], "La8": [2.68, 5.59, 10.48], "La9": [1.64, 2.22, 10.28], "La10": [10.46, 7.85, 5.32], "La11": [8.44, 8.94, 8.68], "La12": [3.69, 0.41, 1.14], "La13": [8.68, 6.9, 11.78], "La14": [6.08, 7.59, 5.55], "La15": [1.89, 1.33, 4.78], "La16": [4.69, 2.47, 7.89], "La17": [1.86, 6.72, 3.96], "La18": [10.92, 2.04, 8.06], "La19": [7.89, 3.05, 5.91], "La20": [10.48, 9.98, 0.78], "La21": [12.02, 8.44, 9.94], "La22": [5.65, 0.74, 4.33], "La23": [10.21, 0.74, 4.25], "La24": [6.44, 10.21, 0.36], "La25": [6.69, 5.4, 8.74], "La26": [4.8, 11.11, 6.89], "La27": [12.77, 10.44, 3.64], "La28": [10.15, 3.08, 11.61], "La29": [5.02, 7.0, 1.94], "La30": [11.16, 4.2, 4.68], "La31": [8.05, 9.98, 3.64], "La32": [2.45, 8.18, 7.1], "La33": [12.13, 0.87, 1.32], "La34": [2.09, 3.74, 1.67], "La35": [11.43, 6.48, 1.63], "La36": [10.75, 5.68, 8.29], "La37": [7.64, 1.15, 1.41], "La38": [1.79, 4.49, 6.97], "La39": [4.96, 8.41, 9.93], "La40": [-0.36, 10.62, 6.63], "La41": [2.13, 8.89, 0.52], "O42": [6.67, 15.31, 3.55], "O43": [10.18, 0.83, 12.66], "O44": [6.18, 3.08, 9.66], "O45": [8.02, 11.68, 11.45], "O46": [12.71, 5.19, 3.24], "O47": [3.74, 9.72, 8.36], "O48": [10.08, 10.51, 5.04], "O49": [8.19, 8.41, 5.53], "O50": [3.61, -0.27, 5.23], "O51": [4.93, 5.98, 10.16], "O52": [11.24, 11.61, 2.31], "O53": [4.13, 9.05, 5.65], "O54": [0.99, 9.72, 8.24], "O55": [7.79, 3.27, 0.75], "O56": [0.81, 8.76, 5.38], "O57": [8.37, 9.17, 1.33], "O58": [9.26, 3.05, 3.93], "O59": [9.66, 4.15, 6.99], "O60": [2.84, 3.67, 8.86], "O61": [6.36, 1.2, 6.61], "O62": [0.34, 0.31, 9.21], "O63": [3.15, 6.08, 5.79], "O64": [12.26, -0.14, 5.5], "O65": [0.18, 1.83, 3.12], "O66": [6.65, 5.93, 0.74], "O67": [6.82, 10.91, 8.23], "O68": [5.76, 1.3, 12.34], "O69": [12.46, 2.97, 6.36], "O70": [11.65, 3.73, 9.54], "O71": [9.92, 6.11, 3.69], "O72": [10.47, 8.05, 7.76], "O73": [12.19, 3.25, 0.33], "O74": [6.25, 5.93, 3.83], "O75": [5.4, -0.7, 2.39], "O76": [9.75, 11.13, 8.1], "O77": [3.37, 2.08, 2.91], "O78": [2.57, 8.07, 10.4], "O79": [2.37, 11.26, 1.96], "O80": [3.37, 2.91, 5.96], "O81": [1.17, 6.3, 8.57], "O82": [11.95, 6.03, 6.03], "O83": [6.0, 8.74, 3.21], "O84": [3.52, 5.35, 2.78], "O85": [7.18, 8.46, 10.69], "O86": [1.92, 6.2, 12.65], "O87": [3.96, 0.41, 8.9], "O88": [8.23, 12.45, 3.33], "O89": [9.57, 5.42, 0.74], "O90": [2.79, 8.46, 2.81], "O91": [9.47, 1.61, 9.86], "O92": [2.41, 12.83, 11.41], "O93": [6.44, 10.93, 5.06], "O94": [6.06, 4.38, 6.74], "O95": [6.32, 7.57, 7.95], "O96": [8.83, 6.16, 9.56], "O97": [11.71, 8.67, 2.54], "O98": [3.4, 3.55, 11.76], "O99": [4.47, 8.76, 0.38], "O100": [9.95, 9.49, 10.46], "O101": [0.57, 10.22, 11.31], "O102": [11.13, 7.52, 11.95], "O103": [4.73, -1.43, 11.38], "O104": [9.4, 1.2, 6.42], "Sb105": [4.68, 4.27, 4.52]}}, "gap_in_hse06_ev": 4.92, "gap_in_r2scan_ev": 3.86, "levels": [{"charges": "+2/+1", "above_valence_edge_in_hse06_ev": 3.44, "below_conduction_edge_in_hse06_ev": 1.48, "above_valence_edge_in_r2scan_ev": 2.7}, {"charges": "+1/0", "above_valence_edge_in_hse06_ev": 1.85, "below_conduction_edge_in_hse06_ev": 3.07, "above_valence_edge_in_r2scan_ev": 1.1}, {"charges": "0/−1", "above_valence_edge_in_hse06_ev": 4.31, "below_conduction_edge_in_hse06_ev": 0.61, "above_valence_edge_in_r2scan_ev": 3.44}, {"charges": "+2/0", "above_valence_edge_in_hse06_ev": 2.65, "below_conduction_edge_in_hse06_ev": 2.28, "above_valence_edge_in_r2scan_ev": 1.9}], "vertical_levels": [{"from_charge": "+1", "to_charge": "+2", "above_valence_edge_in_hse06_ev": 1.54, "below_conduction_edge_in_hse06_ev": 3.39}, {"from_charge": "+1", "to_charge": "0", "above_valence_edge_in_hse06_ev": 3.76, "below_conduction_edge_in_hse06_ev": 1.16}, {"from_charge": "0", "to_charge": "+1", "above_valence_edge_in_hse06_ev": 0.12, "below_conduction_edge_in_hse06_ev": 4.8}, {"from_charge": "−1", "to_charge": "0", "above_valence_edge_in_hse06_ev": 3.18, "below_conduction_edge_in_hse06_ev": 1.74}], "u_by_charge_in_hse06_ev": {"+1": -1.59, "0": 2.46}, "states_in_hse06": [{"charge": "+2", "unpaired_electrons": 0, "lowest_of_the_charges_tried_at_fermi_levels": "below 2.65 eV", "formation_energy_in_r2scan_ev": 1.78, "correction_included_in_hse06_ev": 0.11, "bonds_of_the_added_Sb": "O at 1.98, O at 1.99, O at 1.99, O at 2.02, O at 2.06, O at 2.10 Å", "unpaired_electrons_tried_in_either_method": [0], "starts": {"HSE06": 2, "r²SCAN": 9}, "largest_force_ev_per_angstrom": 0.021, "relaxed_positions_of_atoms_that_moved_over_0.15_angstrom": {"La11": [8.46, 9.07, 8.78], "La12": [3.63, 0.27, 1.05], "La14": [6.06, 7.76, 5.67], "La33": [12.16, 1.08, 1.45], "La34": [2.17, 3.89, 1.61], "La36": [10.69, 5.6, 8.42], "O42": [6.21, 15.62, 3.81], "O58": [9.05, 3.15, 4.04], "O63": [3.51, 5.99, 5.78], "O65": [-0.16, 1.88, 3.31], "O66": [6.62, 5.88, 0.91], "O72": [10.31, 7.88, 7.85], "O74": [6.05, 5.92, 4.17], "O77": [2.6, 1.77, 2.48], "O79": [2.43, 10.99, 1.95], "O80": [3.55, 3.2, 5.64], "O84": [3.69, 5.03, 3.23], "O86": [2.0, 6.03, 12.68], "O88": [8.12, 12.55, 3.29], "O90": [2.91, 8.24, 2.86], "O92": [2.3, 12.74, 11.35], "O94": [5.86, 4.52, 6.62], "O96": [8.8, 5.74, 9.81], "O97": [11.89, 8.73, 2.3], "O101": [0.71, 9.96, 11.27], "Sb105": [4.77, 4.57, 4.87]}}, {"charge": "+1", "unpaired_electrons": 1, "carriers": "on or beside the defect", "formation_energy_in_r2scan_ev": 4.48, "correction_included_in_hse06_ev": 0.0, "bonds_of_the_added_Sb": "O at 1.95, O at 2.09, O at 2.10, O at 2.10, O at 2.29 Å", "atoms_with_most_spin": [{"atom": "Sb105", "spin": 0.31}, {"atom": "O80", "spin": 0.15, "from_the_added_atom_angstrom": 2.1, "bonds": "Sb at 2.10, La at 2.55, La at 2.63, La at 2.64 Å"}, {"atom": "O74", "spin": 0.15, "from_the_added_atom_angstrom": 2.1, "bonds": "Sb at 2.10, La at 2.43, La at 2.55, La at 2.56 Å"}, {"atom": "O94", "spin": 0.11, "from_the_added_atom_angstrom": 2.3, "bonds": "Sb at 2.29, La at 2.38, La at 2.43, La at 2.64 Å"}], "unpaired_electrons_tried_in_either_method": [1], "starts": {"HSE06": 2, "r²SCAN": 15}, "largest_force_ev_per_angstrom": 0.019, "relaxed_positions_of_atoms_that_moved_over_0.15_angstrom": {"La12": [3.64, 0.27, 1.06], "La33": [12.15, 1.03, 1.41], "O42": [6.29, 15.53, 3.69], "O58": [9.09, 3.13, 4.0], "O63": [3.04, 6.29, 5.96], "O65": [-0.1, 1.84, 3.26], "O72": [10.32, 7.92, 7.82], "O74": [6.24, 5.89, 3.99], "O77": [2.74, 1.8, 2.53], "O79": [2.42, 11.01, 1.93], "O80": [3.57, 3.12, 5.65], "O84": [3.71, 5.1, 3.1], "O86": [2.0, 6.05, 12.68], "O90": [2.93, 8.27, 2.84], "O96": [8.82, 5.86, 9.75], "O97": [11.89, 8.71, 2.34], "O101": [0.65, 10.04, 11.27], "Sb105": [4.87, 4.48, 4.73]}}, {"charge": "0", "unpaired_electrons": 0, "carriers": "on or beside the defect", "lowest_of_the_charges_tried_at_fermi_levels": "above 2.65 eV and below 4.31 eV", "formation_energy_in_r2scan_ev": 5.58, "bonds_of_the_added_Sb": "O at 1.95, O at 1.99, O at 2.00 Å", "unpaired_electrons_tried_in_either_method": [0, 2], "starts": {"HSE06": 2, "r²SCAN": 34}, "largest_force_ev_per_angstrom": 0.02, "relaxed_positions_of_atoms_that_moved_over_0.15_angstrom": {"La3": [2.16, 11.11, 9.72], "La4": [4.27, 10.02, 3.59], "La5": [5.78, 3.56, 11.96], "La7": [8.23, 4.88, 2.46], "La12": [3.66, 0.19, 1.15], "La13": [8.84, 6.97, 11.73], "La14": [5.98, 7.39, 5.68], "La17": [1.74, 6.81, 4.13], "La25": [6.71, 5.44, 8.94], "La29": [5.18, 7.02, 1.85], "La34": [2.15, 3.68, 1.53], "La35": [11.57, 6.43, 1.61], "La38": [1.92, 4.46, 6.84], "La41": [2.21, 8.7, 0.66], "O42": [6.5, 15.33, 3.36], "O46": [12.96, 5.16, 3.3], "O48": [10.05, 10.33, 5.02], "O49": [8.1, 8.22, 5.53], "O62": [0.46, 0.32, 9.09], "O63": [3.05, 6.31, 5.9], "O65": [0.03, 1.81, 3.15], "O66": [6.87, 6.05, 0.69], "O71": [10.06, 6.14, 3.57], "O74": [6.22, 5.7, 3.85], "O75": [5.39, -0.87, 2.48], "O77": [3.09, 1.83, 2.74], "O79": [2.42, 10.9, 1.96], "O80": [3.34, 2.73, 6.01], "O83": [6.06, 8.57, 3.37], "O84": [4.4, 4.65, 2.01], "O86": [2.04, 6.0, 12.67], "O89": [9.73, 5.42, 0.68], "O90": [3.11, 8.07, 2.83], "O94": [6.25, 4.5, 6.93], "O97": [12.05, 8.68, 2.44], "O98": [3.32, 3.46, 11.59], "O100": [9.86, 9.35, 10.51], "O101": [0.28, 10.48, 11.2], "O102": [11.29, 7.54, 12.0], "Sb105": [4.87, 4.24, 3.91]}}, {"charge": "−1", "unpaired_electrons": 1, "carriers": "on or beside the defect", "lowest_of_the_charges_tried_at_fermi_levels": "above 4.31 eV", "formation_energy_in_r2scan_ev": 9.02, "correction_included_in_hse06_ev": 0.12, "bonds_of_the_added_Sb": "O at 2.00, O at 2.01, O at 2.07 Å", "atoms_with_most_spin": [{"atom": "Sb105", "spin": 0.25}, {"atom": "La17", "spin": 0.17, "from_the_added_atom_angstrom": 3.9, "bonds": "O at 2.27, O at 2.28, O at 2.31, O at 2.56, O at 2.75 Å"}, {"atom": "La29", "spin": 0.13, "from_the_added_atom_angstrom": 3.4, "bonds": "O at 2.29, O at 2.33, O at 2.36, O at 2.51, O at 2.71, O at 2.78 Å"}], "other_minima": [{"uncorrected_energy_over_this_in_hse06_ev": 0.08, "unpaired_electrons": 1}], "unpaired_electrons_tried_in_either_method": [1], "starts": {"HSE06": 2, "r²SCAN": 25}, "largest_force_ev_per_angstrom": 0.011, "relaxed_positions_of_atoms_that_moved_over_0.15_angstrom": {"La3": [2.16, 11.12, 9.71], "La7": [8.21, 4.85, 2.45], "La12": [3.68, 0.23, 1.12], "La13": [8.82, 6.98, 11.76], "La14": [5.95, 7.32, 5.65], "La16": [4.75, 2.6, 7.8], "La17": [1.89, 6.75, 4.18], "La19": [7.87, 3.2, 5.85], "La25": [6.72, 5.45, 8.9], "La31": [7.95, 9.87, 3.74], "La34": [2.19, 3.74, 1.53], "O42": [6.59, 15.29, 3.22], "O46": [12.96, 5.19, 3.31], "O48": [9.91, 10.41, 5.11], "O49": [8.1, 8.14, 5.44], "O61": [6.39, 1.34, 6.48], "O63": [3.03, 6.29, 6.1], "O65": [0.0, 1.8, 3.19], "O66": [6.85, 6.08, 0.72], "O71": [10.06, 6.11, 3.58], "O74": [6.35, 5.62, 3.85], "O75": [5.37, -0.85, 2.45], "O77": [2.99, 1.82, 2.68], "O79": [2.38, 11.02, 1.88], "O80": [3.24, 2.74, 6.05], "O83": [5.99, 8.53, 3.36], "O84": [4.52, 4.53, 1.89], "O86": [2.09, 6.07, 12.7], "O87": [4.11, 0.53, 8.85], "O89": [9.75, 5.44, 0.67], "O90": [2.86, 8.32, 2.85], "O94": [6.25, 4.56, 6.89], "O97": [11.85, 8.7, 2.5], "O98": [3.33, 3.48, 11.58], "O101": [0.35, 10.39, 11.23], "O102": [11.29, 7.58, 12.03], "Sb105": [4.87, 4.27, 3.86]}}]}